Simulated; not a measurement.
{"formula": "Mo0.25Sn0.75O2", "space_group": "P4_2/mnm", "property": "random alloy", "of": {"alloy": "Mo1-xSnxO2", "x": 0.75}, "method": {"name": "r²SCAN+U (U = 2.7 eV on Mo) on a special quasirandom cell of 60 atoms, at 0 K and without the entropy of mixing; the gap is HSE06's without spin–orbit coupling, from that cell's highest filled level to its lowest empty one", "program": "The DFT code, and icet 4.0 for the arrangement", "known_error": "In our one test on a magnet of a 4d or 5d metal HSE06's gap was about 2 eV wider than the measured one, and in 44 magnetic insulators of 3d metals it missed by 0.7 eV on average."}, "notes": ["The gap is that of one small arrangement, whose outermost levels may lie on a few atoms, so it can differ in a larger cell.", "HSE06 can hold up the moments of an open d shell, and open a false gap in a compound that is really a metal, or make a real gap far too wide.", "r²SCAN+U can choose the wrong magnetic order for an end member, or give one to a crystal that really has none.", "The distances are means over each shared site's 6 nearest atoms.", "The formation energy is relative to grey Sn, Mo's fitted energy and O₂'s fitted energy."], "values": {"band_gap_eV": 1.3, "mixing_energy_meV_per_atom": 10.4, "interaction_parameter_eV_per_shared_site": 0.166, "formation_energy_eV_per_atom": -1.979, "net_spin_moment_μB_per_atom": 0.17, "mean_sizes_of_spin_moments_in_atomic_spheres_μB": {"Mo": 1.15}, "density_g_per_cm3": 6.7, "volume_Å3_per_atom": 11.98, "volume_above_vegards_law_percent": 0.2, "mean_nearest_neighbour_distances_Å": {"Mo–O": 2.04, "Sn–O": 2.06}}, "structure": {"cell": {"a": 4.735, "c": 3.205}, "sites": [[{"Mo": 0.25, "Sn": 0.75}, "2a", 0, 0, 0], ["O", "4f", 0.3051, 0.3051, 0]], "relaxed_in": "r²SCAN+U", "starting_structure": "one between the relaxed MoO2 and SnO2, both begun in the structure of MoO2, which is a calculated one from the Materials Project"}, "ground_state": {"method": "r²SCAN+U", "program": "dft", "energy_above_hull_meV_per_atom": 10}, "notes_on_the_results": {"notes": ["The cell's spins were started in the ferromagnetic order that was found for MoO2, with its ions' orbitals filled as in the end members. No other start was tried, so a lower state may exist, and a real alloy's spins may be disordered. The mixing energy is taken from each end member's own lowest state, which for SnO2 has no moments.", "The structure is the supercell's average, in MoO2's symmetry, and the atoms lie up to 0.05 Å from its sites. A learned potential took the relaxation's first steps, and DFT finished it."]}, "run_times": {"this_property": ["r²SCAN+U single point, 32 runs: from 3 s (6 atoms, 72 k-points, spin-polarised, light settings) to 52 s (24 atoms, 324 k-points, spin-polarised) on 4 vCPUs, summing to 6.0 min.", "r²SCAN+U single point, 4 runs (spin-polarised): from 5 s (6 atoms, 1,296 k-points) to 19 s (24 atoms, 324 k-points) on 16 vCPUs (AMD EPYC), summing to 38 s.", "r²SCAN+U search for the lowest filling of the orbitals, 3 runs (6 atoms, 54 k-points, spin-polarised, light settings): 5 s to 1.7 min each on 4 vCPUs (Intel Xeon), summing to 2.0 min.", "r²SCAN+U relaxation, 3 runs (6 atoms, spin-polarised): from 12 s (512 k-points, 3 steps) to 19 s (192 k-points, 5 steps) on 4 vCPUs, summing to 50 s.", "r²SCAN+U relaxation, 4 runs (spin-polarised): from 8 s (12 atoms, 175 k-points, 7 steps) to 18 s (24 atoms, 128 k-points, 7 steps) on 16 vCPUs (AMD EPYC), summing to 48 s.", "r²SCAN+U single point with band energies, 2 runs (6 atoms, 1,296 k-points, spin-polarised): 13 s (bands at 15 k-points) and 33 s (bands at 282 k-points) on 4 vCPUs.", "The learned potential PET-MAD, first guess at the structure, which DFT may not use (6 atoms): 12 s on 4 vCPUs (Intel Xeon).", "r²SCAN single point, 3 runs (6 atoms): from 7 s (504 k-points) to 9 s (175 k-points, spin-polarised) on 4 vCPUs (Intel Xeon), summing to 24 s.", "r²SCAN relaxation, 3 runs (6 atoms): from 5 s (72 k-points, 2 steps) to 10 s (175 k-points, 6 steps) on 4 vCPUs, summing to 21 s.", "r²SCAN single point with band energies, 2 runs (6 atoms, 504 k-points): 5 s (bands at 3 k-points) and 8 s (bands at 93 k-points) on 4 vCPUs.", "The learned potential PET-OMat, relaxations of the shaken end members, with the choice of their supercell (60 atoms): 23 s on 4 vCPUs (Intel Xeon).", "icet and the learned potential PET-OMat, search for a special quasirandom structure, and its relaxation to start DFT from (60 atoms): 25 s on 4 vCPUs (Intel Xeon).", "r²SCAN+U relaxation (60 atoms, 60 k-points, spin-polarised, 5 steps): 4.7 min on 16 vCPUs (AMD EPYC).", "r²SCAN+U single point (60 atoms, 144 k-points, spin-polarised): 7.5 min on 16 vCPUs (AMD EPYC).", "r²SCAN+U single point with band energies, 2 runs (60 atoms, 144 k-points, spin-polarised): 8.0 min (bands at 29 k-points) and 8.7 min (bands at 94 k-points) on 16 vCPUs (AMD EPYC).", "HSE06 single point with band energies, 2 runs (60 atoms, 8 k-points, bands at 2 k-points, spin-polarised): 2.6 min each on 32 vCPUs.", "PBEsol+U single point, 2 runs (60 atoms, 8 k-points, spin-polarised): 19 to 24 s each on 16 vCPUs (AMD EPYC).", "PBEsol+U search for the lowest filling of the orbitals (60 atoms, 8 k-points, spin-polarised, light settings): 4.2 min on 16 vCPUs (AMD EPYC).", "Together these used 13 vCPU-hours.", "Its runs, timed or not, include those on its pure end members."]}}